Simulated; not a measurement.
{"formula": "Sc3SnS6", "space_group": "R-3", "property": "relaxed structure and formation energy", "method": {"name": "r²SCAN", "program": "dft", "known_error": "On compounds other than oxides and halides in our tests, it missed measured formation enthalpies by 0.06 eV per atom and volumes by 1.6% on average. Its competing phases and elements may have used any of our builds. Put on one zero, their energies agreed within 0.13 meV per atom in nine of ten, but about one magnetic run in fifty ended in another state."}, "notes": ["A learned potential took the relaxation's first steps, and DFT finished it. No distortion of lower symmetry was looked for, except any that an order of spins or orbitals brings, so the crystal may be unstable against one.", "The values with spin–orbit coupling rest on a further run, with no atom moved. All the others leave it out.", "The hull is built from a list of measured and predicted phases of these elements, in the same method. Most of those were relaxed by a learned potential and then loosely by DFT, which in a few left the potential's cell as it was.", "In our tests the cohesive energies of 22 transition metals missed by 0.4 eV per atom on average, and a compound carries its elements' errors in proportion.", "A label such as Sn1 counts that element's sites, in the structure's order.", "The formation energy is relative to hcp Sc (ferromagnetic in r²SCAN, unlike the real metal; the moments lower that metal by about 40 meV per Sc atom), grey Sn and orthorhombic S₈.", "Our list of phases has no other structure of this formula, so none was compared."], "caution": "Some of these results are doubtful; see the notes after them.", "values": {"formation_energy_eV_per_atom": -1.663, "energy_above_hull_meV_per_atom": 108, "cohesive_energy_eV_per_atom": 4.97, "band_gap_eV": 0.4, "gap_is_direct": true, "least_direct_gap_eV": 0.4, "density_g_per_cm3": 3.31, "volume_Å3_per_atom": 22.38, "magnetic_order": "none", "formation_energy_with_spin_orbit_eV_per_atom": -1.661, "band_gap_with_spin_orbit_eV": 0.4, "least_direct_gap_with_spin_orbit_eV": 0.4, "dimensions_of_bonding": 3, "is_polar": false, "nearest_neighbours_Å": {"Sc–S": 2.52, "Sn–S": 2.54}, "neighbours": {"Sc": "6 S at 2.52 to 2.67 Å", "Sn1": "6 S at 2.54 Å [SnS₆ octahedron, angles 82 to 98°]", "Sn2": "6 S at 2.75 Å [SnS₆ octahedron, angles 81 to 99°]", "S1": "3 Sc (1 at 2.52, 1 at 2.60 and 1 at 2.65 Å) and 1 Sn at 2.75 Å", "S2": "1 Sn at 2.54 Å and 3 Sc (1 at 2.59, 1 at 2.66 and 1 at 2.67 Å)"}, "shortest_distances_of_other_pairs_Å": {"Sc–Sn": 3.83, "Sc–Sc": 3.92}, "lowest_mixture_of_other_formulas": [{"formula": "Sc2S3", "space_group": "Fddd", "share_of_atoms": 0.75, "formation_energy_eV_per_atom": -2.197, "structure_is_from": "the Materials Project"}, {"formula": "Sn2S3", "space_group": "Pnma", "share_of_atoms": 0.25, "formation_energy_eV_per_atom": -0.491, "structure_is_from": "the Materials Project"}], "energy_above_that_mixture_meV_per_atom": 108}, "structure": {"cell": {"a": 10.89, "c": 13.072}, "sites": [["Sc", "18f", 0.0519, 0.269, 0.2084], ["Sn", "3a", 0, 0, 0], ["Sn", "3b", 0, 0, 0.5], ["S", "18f", 0.0163, 0.2283, 0.3982], ["S", "18f", 0.0321, 0.1905, 0.8737]], "relaxed_in": "r²SCAN", "before_relaxation": {"source": "a calculated one from the Alexandria database", "space_group": "R-3", "cell": {"a": 10.934, "c": 13.126}, "sites": [["Sc", "18f", 0.0522, 0.2689, 0.2087], ["Sn", "3a", 0, 0, 0], ["Sn", "3b", 0, 0, 0.5], ["S", "18f", 0.0166, 0.23, 0.3986], ["S", "18f", 0.0324, 0.1908, 0.8724]]}}, "notes_on_the_results": {"notes": ["With a gap as narrow as this crystal's, r²SCAN can put the wrong valley lowest, as it does in Ge.", "Through its 6 S, Sc shares edges with 4 Sc and 2 Sn, and corners with 4 Sc (Sc–S–Sc 125 to 137°) and 2 Sn. Through its 6 S, each Sn shares edges with 6 Sc, and corners with 6 Sc.", "No moments survive from a start with parallel spins.", "The band gap is direct, at Γ.", "In r²SCAN, a gap as narrow as this crystal's is often half the real one, or less."]}, "run_times": {"relaxation_and_ground_state": ["The learned potential PET-MAD, first guess at the structure, which DFT may not use (20 atoms): 10 s on 4 vCPUs (Intel Xeon).", "r²SCAN single point, 2 runs (20 atoms): 11 s (32 k-points) and 17 s (3×3×3 k-mesh, spin-polarised) on 4 vCPUs (AMD EPYC).", "r²SCAN single point, 2 runs (20 atoms): 5 s (108 k-points) and 9 s (128 k-points) on 16 vCPUs (AMD EPYC).", "r²SCAN relaxation (20 atoms, 54 k-points, 6 steps): 13 s on 16 vCPUs (AMD EPYC).", "r²SCAN single point with band energies (20 atoms, 54 k-points, bands at 62 k-points): 14 s on 16 vCPUs (AMD EPYC).", "r²SCAN single point with band energies (20 atoms, 54 k-points, bands at 3 k-points): 18 s on 4 vCPUs (AMD EPYC).", "r²SCAN+SOC single point with band energies (20 atoms, 32 k-points, bands at 8 k-points): 16 s on 16 vCPUs (AMD EPYC).", "Together these used 19 vCPU-minutes."]}}